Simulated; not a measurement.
{"formula": "BaAlUO5", "space_group": "C2/c", "property": "refractive index and optical absorption", "method": {"name": "r²SCAN+U by independent particles, moved to HSE06's gap, without excitons, local fields, phonons or spin–orbit coupling", "program": "dft", "known_error": "We have no test on magnets, and in our tests on 54 other crystals with direct gaps over 1.2 eV, it missed the refractive index measured below the gap by 3% on average."}, "notes": ["In a magnet one shift for all transitions is crude, and those within an ion's own shell, which colour many such crystals, are missing. With uranium, spin–orbit coupling could lower the edge by anything from almost nothing to about 1.2 eV, and no value from this spectrum is corrected for that. If p, d or f levels of uranium form a band edge, spin–orbit coupling mixes them, which can brighten a weak or forbidden transition, though not one that parity forbids, and can shrink the spread between polarisations. r²SCAN+U misplaces the f levels of uranium, so the transitions from or to them are unreliable.", "Spin–orbit coupling, which is left out, splits a partly filled f shell, and may change the gap and this spectrum markedly.", "The onsets share the error of HSE06's gap. We have no test on such magnets, and in our tests on four magnetic dioxides of actinides HSE06 missed the measured gap by 0.3 eV on average.", "The remaining notes are on the crystal's structure and ground state.", "The ground state's moments on uranium are the spins alone, without the orbital moments that spin–orbit coupling brings. The real moments on uranium, and their order, may be quite different, or they may vanish.", "In our tests on UO₂, CeO₂ and CeF₃, the gap in r²SCAN+U was about 1 to 3 eV too narrow (against the measured gaps in Chen and Kaltsoyannis, J. Phys. Chem. C 126, 11426, 2022; Lukens et al., Chemical Science, 2023; and Itoh et al., Journal of Luminescence, 2009).", "With spin–orbit coupling a gap in r²SCAN+U is usually too narrow, so it needn't be nearer the real one than the gap without.", "r²SCAN+U can choose the wrong magnetic order, or give one to a crystal that really has none."], "values": {"refractive_index_at_long_wavelengths": 1.87, "electronic_permittivity": 3.5, "refractive_index_at_589_nm": 1.91, "refractive_index_at_589_nm_by_polarisation": {"at 15° from a": 1.88, "along b": 1.91, "at 39° from c": 1.92}, "birefringence_at_long_wavelengths": 0.039, "birefringence_at_589_nm": 0.042, "abbe_number": 37, "onset_of_direct_absorption_at_1_per_μm_eV": 5.27, "onset_above_band_gap_eV": 1.3, "onset_of_direct_absorption_at_10_per_μm_eV": 5.51, "direct_absorption_at_589_nm_per_μm": 0, "efficiency_of_an_ideal_solar_cell_0.5_μm_thick_by_direct_absorption_percent": 0.0}, "structure": {"cell": {"a": 7.234, "b": 9.736, "c": 7.899, "beta": 113.51}, "sites": [["Ba", "4e", 0, 0.338, 0.25], ["Al", "4e", 0, 0.6879, 0.25], ["U", "4a", 0, 0, 0], ["O", "4e", 0, 0.0732, 0.25], ["O", "8f", 0.0912, 0.2056, 0.6153], ["O", "8f", 0.1897, 0.4269, 0.8972]], "relaxed_in": "r²SCAN+U (U = 1 eV on uranium)", "starting_structure": "a calculated one from the Alexandria database"}, "ground_state": {"method": "r²SCAN+U", "program": "dft", "energy_above_hull_meV_per_atom": 50, "magnetic_order": "antiferromagnetic"}, "notes_on_the_results": {"notes": ["Every transition is moved up by 1.34 eV, which makes the least direct gap 3.97 eV, as in HSE06. That is also its band gap.", "The transition across r²SCAN+U's least direct gap, at Γ, is forbidden or nearly so: its Kane energy 2|p|²/m is under 0.01 eV. No transition at that point up to 3.0 eV higher has a mean Kane energy of 1 eV.", "Direct absorption that is under 1 per μm, but can still matter in a thick piece, begins at the least direct gap of 3.97 eV.", "Some polarisation reaches 1 per μm at 5.19 eV, and at 5.36 eV all of them do, a spread of 0.17 eV. The first polarisation lies at 23° from a and the last at 50° from c, 87° apart.", "Up to 11 eV, the mean ε₂, smoothed by 0.1 eV, has peaks of 2.8 at 6.0 eV and 3.9 at 8.5 eV."]}, "run_times": {"this_property": ["HSE06 single point with band energies, 2 runs (16 atoms, 30 k-points, spin-polarised): 6.2 min (bands at 6 k-points) and 8.9 min (bands at 8 k-points) on 16 vCPUs (Intel Xeon).", "PBEsol+U single point, 2 runs (16 atoms, 12 k-points, spin-polarised): 16 to 23 s each on 4 vCPUs (Intel Xeon).", "PBEsol+U search for the lowest filling of the orbitals (16 atoms, 12 k-points, spin-polarised, light settings): 10 s on 4 vCPUs (Intel Xeon).", "r²SCAN+U single point with independent-particle optics, 2 runs (16 atoms, 180 k-points, spin-polarised): 1.7 min (1 k-point for the optics, 61 empty bands) and 19 min (87 empty bands, k·p interpolation between the k-points) on 16 vCPUs (Intel Xeon).", "Together these used 9.7 vCPU-hours."]}}